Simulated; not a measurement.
{"material": "amorphous SiO₂/largely crystalline HfO₂ with an oxide layer of 50% Tm and 50% Zr", "family": "dipole layers between amorphous silica and largely crystalline hafnia", "design": {"dopant": "Tm", "codopant": "Zr", "share": 50}, "added_cations_1e14_per_cm2": {"Tm": 3.63, "Zr": 3.63}, "method": "Learned potentials made this structure. NEP89 quenched the two films, and PET-MAD relaxed them, and then, with every mass set to 25 u, melted the middle of the stack at 5000 K, held it at 3200 K for 4.5 ps, cooled it to 1400 K in 9 ps and then to 100 K, and relaxed it. r²SCAN in our DFT code at 500 eV (PAW, Γ point, dipole correction) then relaxed it for up to 12 steps, towards 0.12 eV/Å. Atoms tagged 0 stayed where the potentials put them, and those tagged 2 moved as one body. The undoped stacks' and crystalline oxides' values were calculated beforehand in our DFT code, with the same PAW files. A threshold shift is the vacuum step of a blank, which is the same stack with a layer of HfO₂, less this stack's. The learned potential is poor for open 4f shells, so it melted Lu in place of Tm, and only the DFT relaxation tells the two apart. There Tm is trivalent, with its 4f electrons held in the core, so their levels are left out of the gap.", "check_against_measurements": "This method missed its check: for six elements, differences between mean shifts were 0.32 V off, where 0.25 was allowed and predicting no change gives 0.44. That supports a large change's direction, and not its size. The other quantities are unchecked. No measured shift was compared for Tm. No measured shift was compared for Zr.", "limits": "There is no silicon channel, gate metal or fixed charge, and the layer was put at the interface by hand. The potentials have no explicit long-range electrostatics. PET-MAD's energies favour large dipoles more than r²SCAN's do, so it probably exaggerates differences between layers. The slab's free faces can set its gap. The melt's height is fixed by an assumed volume for each oxide, which the added thickness mostly repeats.", "note": "This is one small glass. Its step scatters from glass to glass by 0.6 to 1.2 V, depending on the layer, so only the mean of many is a prediction. A state's shares are as our DFT code divides it among the atoms, and another division would give other shares.", "caution": "Some of these results are doubtful; see the notes after them.", "zero_of_the_shifts": "The blank only adds HfO₂ to HfO₂, which should shift nothing, yet its vacuum step lies 0.26 ± 0.05 V from that of the stack with no layer, for an unknown cause. So the zero of these shifts is unsure by about that much, and those from the blank were mostly more negative than the measured ones. This layer's mean shift is negative from the blank and positive from the stack with no layer, so the calculation doesn't show which way it moves a threshold.", "threshold_shift_of_all_cells_V": {"mean": -0.135, "standard_error": 0.071, "cells": 128, "mean_from_the_stack_with_no_layer": 0.13}, "r2SCAN": {"vacuum_step_hafnia_less_silica_eV": -1.122, "slab_gap_eV": 4.187, "highest_filled_state_shares": {"O": 0.95, "Si": 0.0, "Hf": 0.03, "Tm": 0.01, "Zr": 0.01}, "lowest_empty_state_shares": {"O": 0.33, "Si": 0.01, "Hf": 0.12, "Tm": 0.02, "Zr": 0.53}, "threshold_shift_V": -0.505, "largest_force_left_eV_per_angstrom": 0.092, "dopants": {"Tm": {"effective_coordination_number": 5.28, "oxygen_bond_angstrom": 2.235, "share_of_its_oxygens_on_Si": 0.52, "share_of_its_oxygens_on_Hf": 0.33}, "Zr": {"effective_coordination_number": 4.55, "oxygen_bond_angstrom": 2.06, "share_of_its_oxygens_on_Si": 0.39, "share_of_its_oxygens_on_Hf": 0.39}}, "Si_O_Si_bridges": 42, "oxygens_on_one_Si": 12, "O_O_bonds": 0}, "structure_from_the_learned_potentials": {"cell_angstrom": [10.5, 10.5, 29.0], "elements": "O O O Si O Si Si Si O O O O O O Si O Si Si O O O O O O Si O Si O O Si Si Si O Si O O O Si Si O O O O O O O O Si O O O Si O Si O O O O O O Si O Si O Si O Si O Si O Si O O O O O O O Hf O O O O O O Hf Hf Hf O Hf O Hf O O Hf O O O O O O O O O O Hf O O Hf O O O O Hf O Hf Hf O O O O Hf O Hf O O Hf O O O Hf Hf O O Hf Hf Hf Hf O Hf Hf O O Hf Tm O Zr O O Zr Tm Tm Tm O O O O O O O Zr O O O Zr O", "tags": "1010001111111110011110001100010101011111001110111010111000000010011100001121121121221222111112221212112112221122111122222121122111112122222122211111111111111111111111", "positions_angstrom": [[4.255, 8.774, 10.762], [4.009, 0.845, 5.741], [1.621, 1.322, 15.534], [4.506, 9.771, 5.856], [3.148, 3.468, 6.208], [2.521, 4.906, 6.804], [3.406, 4.999, 9.773], [8.987, 2.973, 9.225], [5.801, 10.279, 12.416], [9.222, 0.749, 15.051], [8.973, 3.276, 12.616], [0.034, 5.446, 12.131], [1.94, 5.173, 10.433], [9.996, 8.835, 12.76], [5.207, 10.028, 13.947], [4.399, 2.02, 8.101], [7.486, 9.611, 6.047], [3.803, 2.109, 9.665], [3.845, 0.48, 13.937], [2.227, 1.879, 9.985], [0.486, 0.37, 11.341], [7.993, 0.663, 5.906], [10.472, 0.589, 6.29], [8.596, 8.468, 5.633], [5.168, 10.139, 10.943], [6.216, 7.4, 11.661], [9.773, 7.464, 6.189], [3.448, 8.718, 5.144], [9.188, 4.302, 8.318], [3.239, 1.22, 15.231], [3.411, 1.947, 6.803], [6.504, 6.287, 12.829], [0.634, 7.739, 5.299], [0.911, 1.878, 10.918], [2.069, 1.305, 7.462], [4.488, 1.047, 10.637], [0.244, 3.983, 14.432], [9.647, 9.913, 11.563], [10.493, 3.912, 12.857], [7.737, 3.212, 10.246], [2.666, 6.396, 6.096], [0.243, 10.16, 8.686], [9.268, 8.992, 10.252], [4.118, 3.61, 10.173], [1.072, 2.85, 12.232], [9.349, 5.873, 6.116], [6.19, 9.883, 9.721], [1.191, 6.345, 11.268], [0.775, 7.484, 10.132], [8.902, 1.745, 8.184], [6.92, 2.834, 15.293], [9.834, 4.478, 6.83], [4.268, 6.117, 10.514], [7.597, 3.694, 11.79], [10.284, 2.68, 10.096], [1.863, 9.152, 6.985], [10.144, 7.732, 7.766], [6.03, 9.548, 5.274], [9.42, 3.087, 6.024], [0.948, 4.583, 6.978], [9.185, 1.55, 6.584], [3.348, 5.159, 8.162], [5.153, 7.424, 10.423], [7.209, 9.273, 7.61], [2.166, 7.961, 5.87], [6.431, 2.948, 12.66], [10.393, 8.562, 9.174], [7.422, 5.267, 11.947], [1.078, 0.036, 7.346], [4.611, 9.432, 7.453], [5.838, 8.989, 8.408], [5.655, 7.423, 8.796], [5.733, 4.202, 20.262], [1.937, 7.021, 12.574], [1.63, 4.363, 23.803], [0.413, 4.308, 20.158], [0.568, 6.068, 18.173], [4.068, 0.854, 23.853], [9.684, 9.753, 19.362], [6.109, 7.982, 16.981], [1.665, 2.616, 21.846], [9.408, 10.43, 17.494], [1.628, 0.862, 23.8], [6.881, 7.857, 23.804], [0.491, 0.699, 20.106], [5.506, 4.357, 22.33], [0.258, 4.359, 22.328], [8.174, 6.106, 23.428], [8.243, 4.492, 19.993], [7.188, 2.564, 19.748], [4.298, 9.511, 18.894], [1.885, 5.903, 19.74], [6.415, 0.128, 17.904], [4.071, 4.356, 23.854], [5.506, 0.855, 22.331], [9.319, 0.858, 23.856], [8.312, 5.842, 17.725], [1.667, 9.607, 21.846], [6.41, 0.164, 14.829], [9.322, 4.358, 23.853], [3.235, 5.774, 18.129], [0.424, 8.222, 20.207], [9.637, 2.61, 22.038], [2.954, 0.944, 19.698], [4.821, 8.498, 14.12], [8.172, 9.605, 23.429], [9.642, 9.611, 22.04], [4.389, 2.605, 22.04], [6.577, 9.672, 19.666], [1.556, 8.932, 14.821], [6.916, 6.108, 21.844], [9.64, 6.108, 22.034], [3.324, 7.808, 16.578], [4.509, 4.255, 18.676], [5.765, 7.751, 20.149], [9.6, 4.401, 18.488], [8.171, 2.607, 23.43], [4.391, 9.604, 22.038], [6.917, 9.602, 21.847], [6.881, 4.36, 23.8], [1.63, 7.856, 23.797], [4.517, 1.026, 18.305], [1.667, 6.104, 21.841], [1.335, 7.423, 16.862], [3.232, 2.775, 17.987], [4.391, 6.105, 22.037], [0.255, 0.861, 22.33], [5.678, 0.994, 20.239], [8.169, 8.266, 19.46], [10.096, 8.028, 15.902], [2.22, 9.518, 19.776], [1.756, 2.59, 19.547], [9.322, 7.856, 23.85], [1.22, 9.314, 17.941], [0.258, 7.857, 22.325], [5.509, 7.855, 22.33], [2.922, 6.105, 23.426], [2.921, 2.607, 23.429], [4.071, 7.855, 23.854], [7.278, 6.322, 19.687], [2.922, 9.604, 23.428], [6.914, 2.606, 21.847], [6.878, 0.856, 23.8], [4.459, 7.557, 18.196], [7.706, 1.233, 16.681], [5.103, 5.528, 13.286], [0.168, 10.235, 15.923], [2.956, 7.626, 19.77], [5.231, 5.273, 15.807], [0.416, 7.602, 13.958], [3.662, 6.907, 14.537], [1.605, 3.593, 15.93], [7.717, 1.291, 13.551], [0.673, 3.202, 17.819], [8.489, 2.728, 18.132], [1.667, 6.137, 15.308], [7.269, 6.623, 14.241], [3.595, 2.87, 15.025], [5.821, 5.888, 18.326], [8.185, 0.527, 19.909], [5.425, 3.725, 14.469], [8.449, 0.367, 11.916], [2.976, 4.195, 20.076], [3.954, 0.571, 16.492], [6.895, 6.406, 16.302], [5.82, 2.693, 18.188]]}, "structure_after_r2SCAN": {"cell_angstrom": [10.5, 10.5, 29.0], "elements": "O O O Si O Si Si Si O O O O O O Si O Si Si O O O O O O Si O Si O O Si Si Si O Si O O O Si Si O O O O O O O O Si O O O Si O Si O O O O O O Si O Si O Si O Si O Si O Si O O O O O O O Hf O O O O O O Hf Hf Hf O Hf O Hf O O Hf O O O O O O O O O O Hf O O Hf O O O O Hf O Hf Hf O O O O Hf O Hf O O Hf O O O Hf Hf O O Hf Hf Hf Hf O Hf Hf O O Hf Tm O Zr O O Zr Tm Tm Tm O O O O O O O Zr O O O Zr O", "tags": "1010001111111110011110001100010101011111001110111010111000000010011100001121121121221222111112221212112112221122111122222121122111112122222122211111111111111111111111", "positions_angstrom": [[4.184, 8.822, 10.682], [4.009, 0.845, 5.741], [1.398, 1.394, 15.232], [4.506, 9.771, 5.856], [3.148, 3.468, 6.208], [2.521, 4.906, 6.804], [3.366, 5.012, 9.766], [8.954, 2.977, 9.205], [5.774, 10.309, 12.356], [9.015, 0.79, 14.751], [8.832, 3.332, 12.492], [-0.059, 5.476, 12.049], [1.882, 5.152, 10.392], [9.765, 8.909, 12.669], [5.049, 10.076, 13.848], [4.399, 2.02, 8.101], [7.486, 9.611, 6.047], [3.765, 2.136, 9.653], [3.664, 0.485, 13.676], [2.186, 1.926, 9.995], [0.435, 0.386, 11.316], [7.993, 0.663, 5.906], [10.472, 0.589, 6.29], [8.596, 8.468, 5.633], [5.122, 10.165, 10.886], [6.166, 7.502, 11.578], [9.773, 7.464, 6.189], [3.448, 8.718, 5.144], [9.188, 4.302, 8.318], [3.006, 1.283, 14.922], [3.411, 1.947, 6.803], [6.433, 6.337, 12.681], [0.634, 7.739, 5.299], [0.857, 1.905, 10.92], [2.069, 1.305, 7.462], [4.452, 1.077, 10.616], [0.016, 4.067, 14.365], [9.541, 9.982, 11.448], [10.343, 3.946, 12.792], [7.648, 3.238, 10.127], [2.666, 6.396, 6.096], [0.243, 10.16, 8.686], [9.204, 8.996, 10.174], [4.093, 3.636, 10.16], [0.969, 2.883, 12.238], [9.349, 5.873, 6.116], [6.17, 9.91, 9.697], [1.13, 6.336, 11.201], [0.745, 7.498, 10.097], [8.902, 1.745, 8.184], [6.753, 2.956, 15.058], [9.834, 4.478, 6.83], [4.173, 6.177, 10.49], [7.481, 3.765, 11.646], [10.236, 2.711, 10.1], [1.863, 9.152, 6.985], [10.144, 7.732, 7.766], [6.03, 9.548, 5.274], [9.42, 3.087, 6.024], [0.948, 4.583, 6.978], [9.185, 1.55, 6.584], [3.348, 5.159, 8.162], [5.081, 7.463, 10.375], [7.209, 9.273, 7.61], [2.166, 7.961, 5.87], [6.275, 3.035, 12.45], [10.37, 8.572, 9.152], [7.35, 5.347, 11.764], [1.078, 0.036, 7.346], [4.611, 9.432, 7.453], [5.838, 8.989, 8.408], [5.655, 7.423, 8.796], [5.428, 4.315, 19.947], [1.871, 7.028, 12.49], [1.328, 4.492, 23.488], [0.124, 4.421, 19.869], [0.284, 6.154, 17.902], [3.766, 0.983, 23.538], [9.389, 9.873, 19.069], [5.918, 8.121, 16.819], [1.363, 2.745, 21.531], [9.162, 10.493, 17.186], [1.326, 0.992, 23.484], [6.579, 7.986, 23.489], [0.209, 0.832, 19.794], [5.204, 4.486, 22.015], [-0.044, 4.488, 22.012], [7.872, 6.235, 23.112], [7.954, 4.628, 19.714], [6.876, 2.689, 19.441], [4.026, 9.636, 18.62], [1.603, 5.994, 19.446], [6.131, 0.273, 17.623], [3.769, 4.485, 23.539], [5.204, 0.984, 22.016], [9.017, 0.988, 23.54], [8.042, 5.971, 17.47], [1.365, 9.736, 21.53], [6.197, 0.294, 14.728], [9.02, 4.487, 23.538], [2.916, 5.896, 17.79], [0.135, 8.364, 19.891], [9.335, 2.74, 21.722], [2.68, 1.082, 19.377], [4.732, 8.532, 14.004], [7.87, 9.734, 23.114], [9.34, 9.74, 21.725], [4.087, 2.734, 21.725], [6.284, 9.793, 19.355], [1.356, 8.982, 14.58], [6.614, 6.237, 21.529], [9.338, 6.237, 21.719], [3.135, 7.935, 16.28], [4.224, 4.38, 18.346], [5.47, 7.872, 19.854], [9.307, 4.51, 18.219], [7.869, 2.737, 23.115], [4.089, 9.734, 21.722], [6.615, 9.731, 21.531], [6.579, 4.489, 23.485], [1.328, 7.985, 23.482], [4.237, 1.147, 17.986], [1.365, 6.233, 21.526], [1.166, 7.504, 16.65], [2.924, 2.911, 17.62], [4.089, 6.234, 21.722], [-0.047, 0.99, 22.015], [5.386, 1.122, 19.931], [7.887, 8.387, 19.194], [9.916, 8.057, 15.672], [1.945, 9.65, 19.462], [1.456, 2.688, 19.252], [9.02, 7.985, 23.535], [1.015, 9.447, 17.621], [-0.044, 7.986, 22.01], [5.207, 7.984, 22.015], [2.62, 6.234, 23.111], [2.619, 2.736, 23.114], [3.769, 7.984, 23.539], [6.999, 6.462, 19.406], [2.62, 9.733, 23.113], [6.612, 2.735, 21.532], [6.576, 0.985, 23.485], [4.201, 7.691, 17.917], [7.5, 1.299, 16.409], [5.019, 5.59, 13.071], [-0.023, 10.31, 15.627], [2.644, 7.738, 19.425], [4.974, 5.358, 15.58], [0.199, 7.614, 13.801], [3.453, 6.968, 14.281], [1.491, 3.729, 15.801], [7.492, 1.309, 13.283], [0.372, 3.278, 17.569], [8.199, 2.846, 17.871], [1.485, 6.193, 15.125], [7.186, 6.66, 14.084], [3.408, 2.91, 14.727], [5.533, 6.002, 18.056], [7.896, 0.645, 19.597], [5.244, 3.799, 14.253], [8.36, 0.501, 11.641], [2.696, 4.302, 19.749], [3.695, 0.624, 16.196], [6.643, 6.523, 16.093], [5.516, 2.823, 17.877]]}, "notes_on_the_results": {"known_limit": "Where our DFT code holds a lanthanide's 4f shell in the core, it uses pslibrary's PAW files with an added f projector. That projector was set by agreement with VASP, so a repeat in VASP isn't wholly independent. "}, "run_times": ["melt and quench of 2 cells with the learned potential PET-MAD, 64 runs (166 atoms): 2,627 to 6,850 s each on 4 vCPUs (AMD EPYC, Intel Xeon).", "r²SCAN relaxation in our DFT code, 128 runs (166 atoms): 137 to 1,995 s each on 16 vCPUs (AMD EPYC, Intel Xeon).", "HSE06 single point in our DFT code, 4 runs (166 atoms): 693 to 1,357 s each on 16 vCPUs (AMD EPYC, Intel Xeon)."]}